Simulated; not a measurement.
{"formula": "Sr3B6O11F2", "space_group": "P2_1", "property": "point defect", "of": {"defect": "F vacancy", "site": ["F", "2a", 0.3357, 0.4404, 0.9021]}, "method": {"name": "HSE06 supercell at one k-point, with the atoms held where r²SCAN left them after a search in PBEsol, and corrected for its size", "program": "VASP 6.6.1, with our DFT code for the band gap and the permittivities, and pydefect 0.10.1 for the correction", "known_error": "Seven anion vacancies' levels were 0.5 eV from measured ones on average."}, "notes": ["Charges from +1 to −3 were calculated, in a supercell of 88 atoms whose images lie 10.2 Å apart. There, at one mean-value k-point, away from Γ, VASP relaxed twelve defect structures with PBEsol, and then, with r²SCAN, the best at each charge that the defect held. A relaxation stops, often at its first step in the second functional, once it is predicted to gain under 4 meV more in the first or 8 meV in the second, and that gain is counted. One that runs out of steps may have up to 50 meV left. The size correction (after Kumagai and Oba) uses a static permittivity of 7.3 to 8.6 by axis. Of two sites it is on the one that is lowest at a charge of +1, by 0.15 eV in PBEsol. Its other charges were started only there, and on another site its levels may differ.", "The remaining notes are on the crystal's structure and ground state.", "The gap in r²SCAN is typically 20 to 30% too narrow, by our tests."], "caution": "Some of these results are doubtful; see the notes after them.", "structure": {"cell": {"a": 6.386, "b": 8.251, "c": 9.391, "beta": 101.55}, "sites": [["Sr", "2a", 0.0192, 0, 0.2369], ["Sr", "2a", 0.4354, 0.6391, 0.4683], ["Sr", "2a", 0.4536, 0.1555, 0.9474], ["B", "2a", 0.0094, 0.3154, 0.4439], ["B", "2a", 0.0698, 0.6382, 0.1436], ["B", "2a", 0.1044, 0.8607, 0.9369], ["B", "2a", 0.1078, 0.0988, 0.6272], ["B", "2a", 0.27, 0.3782, 0.2101], ["B", "2a", 0.3289, 0.8543, 0.7334], ["O", "2a", 0.0135, 0.1935, 0.7277], ["O", "2a", 0.0518, 0.4772, 0.4487], ["O", "2a", 0.0779, 0.0367, 0.9571], ["O", "2a", 0.0881, 0.292, 0.1628], ["O", "2a", 0.136, 0.7843, 0.079], ["O", "2a", 0.1622, 0.2111, 0.5148], ["O", "2a", 0.1809, 0.7518, 0.6281], ["O", "2a", 0.2726, 0.5435, 0.2003], ["O", "2a", 0.2959, 0.8265, 0.8785], ["O", "2a", 0.3075, 0.0237, 0.692], ["O", "2a", 0.4518, 0.295, 0.2727], ["F", "2a", 0.3357, 0.4404, 0.9021], ["F", "2a", 0.3722, 0.9209, 0.3884]], "relaxed_in": "r²SCAN", "starting_structure": "a measured one from the Crystallography Open Database"}, "values": {"host_band_gap_eV": 7.24, "stable_charges": [1, 0, -1], "further_charges_may_be_stable": true, "transition_levels": [{"charges": "+1/0", "above_valence_band_eV": 5.16, "below_conduction_band_eV": 2.09}, {"charges": "0/-1", "above_valence_band_eV": 6.16, "below_conduction_band_eV": 1.08}]}, "ground_state": {"method": "r²SCAN", "program": "our DFT code", "energy_above_hull_meV_per_atom": 0, "magnetic_order": "none"}, "notes_on_the_results": {"notes": ["VASP then ran HSE06 on four of the defect's structures and on the perfect cell, with the atoms held. Those are the states that were stable in r²SCAN or might become so, and the hybrid hasn't tested any other charge. The valence-band top is the perfect cell's highest level, moved by r²SCAN's step from its k-point to the true top, and the gap of 7.2 eV is HSE06's by our DFT code.", "The study in r²SCAN has these doubts. A charge more negative than −1 would be unusual for this defect, and isn't counted. Whether a charge more negative than −1 is stable isn't known, since that turns on an energy that this method can't give. The hybrid ran only on its structures, so a level beside a charge of −2 isn't settled here either.", "As the Fermi level rises through the gap, the defect's charge seems to go from +1 to 0, then −1, then −2. (+1/0) lies 5.16 eV above the valence-band top and 2.09 eV below the conduction-band bottom. (0/−1) lies 6.16 eV above the valence-band top and 1.08 eV below the conduction-band bottom. (−1/−2) isn't settled, and came out 6.92 eV above the valence-band top and 0.33 eV below the conduction-band bottom.", "Counting from the valence-band top, the study from r²SCAN's energies, in the same gap, has (+1/0) at 5.10 eV; (0/−1) at 6.14 eV; (−1/−2) at 6.86 eV. Not all of that study's levels are settled.", "At a charge of +1, its 3 nearest Sr (at first 2.43 to 2.49 Å away) move about 0.3 Å outwards, and its nearest O (at first 2.95 Å away) moves about 0.1 Å inwards. At a charge of 0, with one unpaired electron and 62% of the atoms' spin on three Sr, its 3 nearest Sr (at first 2.43 to 2.49 Å away) move about 0.1 Å outwards, and its nearest O (at first 2.95 Å away) moves by under 0.05 Å on average. At a charge of −1, its 3 nearest Sr (at first 2.43 to 2.49 Å away) move about 0.05 Å outwards, and its nearest O (at first 2.95 Å away) moves about 0.1 Å outwards. At a charge of −2, with one unpaired electron and 67% of the atoms' spin on one B and three Sr, its 3 nearest Sr (at first 2.43 to 2.49 Å away) move about 0.1 Å inwards, and its nearest O (at first 2.95 Å away) moves about 0.1 Å outwards.", "At a charge of −2 the defect has more electrons than its kind usually holds. The extra electrons may be trapped on the host's atoms beside it, and no run shows whether they would be lower if trapped far away.", "In the study in r²SCAN, the last electron at a charge of −1 is bound hardly more deeply, if at all, than one that traps itself in the perfect crystal, which gains perhaps 1.57 eV with its self-interaction avoided. So it may belong or pass to the host, and that charge may not be stable. HSE06 often makes so wide a gap too narrow, by a few tenths of an eV or, in the widest, by over 2 eV, so levels may lie further from one edge or both than is given, and one just inside the true gap may be missed."]}, "run_times": {"this_property": ["Our DFT code, r²SCAN single point (44 atoms, 24 k-points): 37 s on 4 vCPUs (Intel Xeon 6975P-C).", "Our DFT code, HSE06 single point (44 atoms, 12 k-points): 64 s on 16 vCPUs (AMD EPYC).", "Our DFT code, r²SCAN single point with band energies (44 atoms, 36 k-points, bands at 4 k-points): 10 s on 16 vCPUs (AMD EPYC).", "Our DFT code, r²SCAN DFPT Γ-point phonons, permittivity and Born charges with their ground state (44 atoms, 24 k-points, further k-points of its own for the field's response): 3.6 min on 16 vCPUs (AMD EPYC).", "pydefect, finite-size charge corrections, 16 runs: 1 to 3 s each on 4 vCPUs, summing to 34 s.", "Its runs, timed or not, include those on the perfect crystal, and the semilocal search for the defect's structures."]}}